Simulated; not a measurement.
{"material": "amorphous Nb₆₇Ti₂₀Pb₁₃ oxide", "family": "optical oxide films and glasses", "design": {"base": "Nb", "second": "Pb", "second_percent": 13, "third": "Ti", "third_percent": 20, "fourth": null, "fourth_percent": 0}, "nominal_atomic_percent": {"Nb": 20.9, "O": 68.8, "Pb": 4.06, "Ti": 6.24}, "method": "One cell of this glass, which learned potentials quenched from the melt and DFT then relaxed. One cell's values scatter about the glass's. Springs kept the hot anions from pairing. So fast a quench leaves more disorder than a real glass has, and the composition may really crystallise or unmix. VASP then calculated the cells in r²SCAN+rVV10 at one k-point, without spin. A learned potential proposes how the ions follow a strain or a field, and directions in which it slides are pinned. That can leave one cell's modulus a fifth too high. The moduli are Voigt's averages, an upper bound. Neighbours are counted within 1.32 times the cation's usual distance to its three nearest anions, and their means are over the cations. The mean bond length averages each kind of bond's median. The formation energy is from the elements' crystals and molecules, with no correction. The electrons' responses are plain r²SCAN's. The spectrum is of independent electrons on a finer mesh, with the empty bands raised by HSE06's shift. Tauc's line is fitted where α is 30,000 to 200,000 per cm, and no gap is given where it ends well below the cells' lowest transitions. The index is at 633 nm, from ε∞ in a finite field, with that spectrum's dispersion.", "check_against_measurements": {"summary": "Against measurements on dense films and bulk glasses of oxides and oxynitrides, this method's mean error, and its root-mean-square error in a change, were: density 1% low and 5% (45 cases); Young's modulus 18% low and 21% (29 cases); index 1% high and 3% (34 cases); dielectric constant κ 3% low and 37% (76 cases); Tauc gap 13% low and 23% (31 cases, and 1 with no value). Over amorphous materials of all sorts, they were 1% high and 2% for 50 bond lengths, and 1% high and 13% for 53 coordination numbers. No formation energy or thermal conductivity was compared.", "properties": {"density": {"bar": "met", "least_change_taken_as_resolved": "12%"}, "Young's modulus": {"bar": "missed, with an error in a change of 21% (23% among films), against a bar of 11% and 64% for predicting no change", "least_change_taken_as_resolved": "26%"}, "refractive index": {"bar": "missed, with an error in a change of 4.1% among films, against a bar of 3.5% and 19% for predicting no change", "least_change_taken_as_resolved": "7%"}, "dielectric constant κ": {"bar": "missed, with an error in a change of 37% (45% among films), against a bar of 15% and 90% for predicting no change", "least_change_taken_as_resolved": "57%"}, "Tauc gap": {"bar": "missed, with an error in a change of 23%, against a bar of 9% and 39% for predicting no change", "least_change_taken_as_resolved": "26%"}, "mean bond length": {"bar": "missed, with an error in a change of 2.7% among films, against a bar of 2% and 22% for predicting no change", "least_change_taken_as_resolved": "4%"}, "mean coordination number": {"bar": "missed, with an error in a change of 13% (15% among films), against a bar of 10% and 69% for predicting no change", "least_change_taken_as_resolved": "17%"}}}, "atoms_in_the_cell": {"Nb": 20, "O": 66, "Pb": 4, "Ti": 6}, "density_g_per_cm3": 4.722, "mean_coordination": 5.633, "mean_bond_length_angstrom": 2.044, "formation_energy_ev_per_atom": -2.8, "static_dielectric_constant": 18.901, "refractive_index": 2.152, "tauc_gap_ev": 4.013, "electronic_dielectric_constant": 4.391, "hse06_gap_between_levels_at_gamma_ev": 3.693, "failures": ["It gave no elastic constants. They came out unstable, which this method's noise can cause."], "structure_from_the_learned_potential": {"cubic_cell_side_angstrom": 11.283, "positions_angstrom": {"Nb": [[2.821, 1.516, 5.479], [1.915, 7.116, 11.177], [4.502, 5.247, 9.533], [6.925, 8.275, 3.365], [9.48, 1.306, 9.225], [0.104, 6.19, 2.162], [8.525, 0.86, 6.152], [5.217, 6.88, 1.031], [3.59, 9.755, 6.511], [7.641, 2.825, 11.238], [6.692, 2.792, 4.538], [0.612, 9.467, 8.683], [9.854, 10.259, 4.003], [9.972, 2.063, 2.86], [6.304, 11.082, 9.108], [1.24, 1.186, 8.34], [3.997, 1.711, 10.495], [5.709, 3.242, 7.527], [8.463, 5.739, 1.732], [5.453, 11.129, 3.588]], "O": [[1.236, 7.652, 1.705], [1.653, 5.312, 6.516], [9.907, 0.102, 2.448], [7.787, 8.344, 7.548], [7.05, 7.59, 1.333], [4.041, 10.794, 2.566], [7.379, 4.644, 0.582], [10.845, 8.658, 7.1], [3.236, 2.946, 2.218], [5.292, 1.766, 8.51], [4.626, 5.165, 1.358], [9.826, 0.95, 4.691], [5.625, 6.466, 10.466], [10.961, 6.6, 3.854], [7.078, 2.257, 6.538], [9.031, 3.082, 10.042], [0.214, 9.667, 4.181], [1.254, 2.182, 6.636], [8.527, 2.191, 1.419], [0.904, 5.676, 0.141], [5.576, 1.794, 3.143], [2.381, 3.413, 4.744], [4.081, 5.82, 5.029], [4.8, 11.259, 10.229], [1.632, 10.866, 9.433], [9.756, 6.958, 1.158], [5.625, 2.414, 0.412], [1.994, 1.086, 3.889], [3.021, 6.379, 9.717], [2.141, 8.972, 7.581], [9.826, 0.255, 10.596], [6.05, 9.523, 4.792], [11.246, 2.198, 9.203], [7.157, 0.786, 4.691], [4.228, 4.697, 7.667], [11.084, 3.084, 4.096], [9.529, 2.069, 7.138], [8.282, 11.262, 7.99], [2.51, 0.156, 6.905], [0.269, 2.136, 1.902], [7.417, 1.263, 9.977], [5.676, 10.363, 7.423], [7.691, 6.169, 3.351], [3.931, 3.794, 10.436], [9.907, 9.164, 9.345], [6.374, 4.428, 5.75], [4.294, 0.156, 5.224], [4.272, 2.761, 6.071], [5.827, 4.192, 3.371], [2.852, 1.141, 0.411], [6.309, 4.219, 8.98], [7.07, 9.745, 10.001], [0.928, 8.334, 10.185], [6.591, 9.979, 2.492], [1.371, 4.813, 2.602], [3.001, 9.142, 4.991], [8.354, 3.064, 3.95], [4.672, 8.133, 6.973], [3.684, 7.821, 0.671], [6.728, 7.268, 5.238], [9.842, 4.569, 2.113], [5.307, 7.161, 3.075], [2.752, 1.993, 9.08], [8.961, 10.214, 5.815], [10.915, 11.158, 8.017], [8.796, 8.761, 3.471]], "Pb": [[1.062, 7.651, 5.459], [8.883, 9.47, 0.118], [10.973, 3.888, 6.215], [1.876, 10.969, 1.975]], "Ti": [[6.303, 8.631, 6.502], [1.513, 3.125, 3.074], [5.806, 5.772, 4.531], [9.233, 9.385, 7.659], [4.865, 3.366, 1.929], [3.156, 4.61, 6.013]]}}, "structure_relaxed_by_dft": {"cubic_cell_side_angstrom": 11.232, "positions_angstrom": {"Nb": [[2.775, 1.503, 5.415], [1.914, 7.122, 11.187], [4.46, 5.209, 9.534], [6.911, 8.242, 3.393], [9.421, 1.294, 9.185], [0.115, 6.16, 2.191], [8.495, 0.852, 6.112], [5.209, 6.895, 1.015], [3.593, 9.723, 6.507], [7.561, 2.839, 11.168], [6.676, 2.784, 4.488], [0.638, 9.434, 8.67], [9.844, 10.201, 3.98], [9.926, 2.045, 2.806], [6.278, 11.004, 9.097], [1.188, 1.219, 8.239], [3.918, 1.669, 10.431], [5.664, 3.206, 7.508], [8.416, 5.751, 1.728], [5.438, 11.091, 3.575]], "O": [[1.283, 7.63, 1.777], [1.604, 5.251, 6.46], [9.87, 0.073, 2.41], [7.781, 8.281, 7.536], [7.063, 7.548, 1.334], [4.021, 10.745, 2.56], [7.298, 4.634, 0.626], [10.83, 8.628, 7.063], [3.223, 2.93, 2.128], [5.306, 1.703, 8.476], [4.548, 5.199, 1.32], [9.807, 0.939, 4.649], [5.615, 6.439, 10.409], [10.91, 6.521, 3.896], [7.006, 2.205, 6.476], [8.942, 3.096, 9.973], [0.268, 9.627, 4.156], [1.21, 2.214, 6.552], [8.456, 2.194, 1.413], [0.859, 5.697, 0.157], [5.517, 1.813, 3.135], [2.427, 3.388, 4.658], [4.03, 5.796, 5.02], [4.769, 11.17, 10.203], [1.64, 10.851, 9.352], [9.736, 6.981, 1.202], [5.588, 2.37, 0.395], [1.974, 1.077, 3.799], [2.994, 6.35, 9.732], [2.159, 8.911, 7.561], [9.845, 0.27, 10.549], [6.066, 9.496, 4.804], [11.173, 2.229, 9.141], [7.16, 0.785, 4.602], [4.217, 4.706, 7.664], [11.055, 3.061, 4.041], [9.469, 2.075, 7.096], [8.232, 11.204, 7.946], [2.423, 0.14, 6.814], [0.252, 2.134, 1.826], [7.406, 1.218, 9.96], [5.622, 10.298, 7.4], [7.662, 6.118, 3.37], [3.875, 3.742, 10.44], [9.898, 9.122, 9.319], [6.318, 4.382, 5.731], [4.279, 0.183, 5.206], [4.175, 2.738, 6.148], [5.792, 4.201, 3.332], [2.767, 1.09, 0.382], [6.257, 4.13, 9.012], [7.082, 9.679, 9.984], [0.951, 8.375, 10.225], [6.559, 9.923, 2.482], [1.398, 4.798, 2.583], [3.058, 9.091, 4.971], [8.351, 3.081, 3.96], [4.668, 8.061, 6.962], [3.706, 7.883, 0.662], [6.698, 7.218, 5.235], [9.806, 4.575, 2.087], [5.292, 7.142, 3.063], [2.738, 1.985, 8.969], [8.939, 10.159, 5.789], [10.851, 11.121, 7.957], [8.781, 8.698, 3.455]], "Pb": [[1.122, 7.618, 5.439], [8.888, 9.413, 0.18], [10.833, 3.956, 6.12], [1.861, 10.794, 1.961]], "Ti": [[6.29, 8.577, 6.509], [1.51, 3.087, 3.001], [5.757, 5.746, 4.506], [9.222, 9.333, 7.635], [4.839, 3.393, 1.86], [3.129, 4.568, 5.997]]}}, "run_times": ["melt and quench on the learned potential PET-MAD-S 1.6, 6 runs (96 to 103 atoms): 8,504 to 9,189 s each on 4 vCPUs (AMD EPYC).", "r²SCAN+rVV10 relaxation in VASP, 6 runs (96 to 103 atoms): 462 to 1,711 s each on 16 vCPUs (AMD EPYC, Intel Xeon).", "r²SCAN response to a field in VASP, 4 runs (96 to 103 atoms): 1,739 to 5,311 s each on 16 vCPUs (AMD EPYC, Intel Xeon).", "r²SCAN response to a field in VASP (again, by damped steps, as the Born charges had missed their sum rule), 4 runs (96 to 103 atoms): 4,152 to 8,467 s each on 16 vCPUs (AMD EPYC).", "r²SCAN+rVV10 force constants in VASP, 4 runs (96 to 103 atoms): 740 to 1,270 s each on 16 vCPUs (AMD EPYC, Intel Xeon).", "r²SCAN+rVV10 elastic constants in VASP, 5 runs (96 to 103 atoms): 1,088 to 2,005 s each on 16 vCPUs (AMD EPYC, Intel Xeon).", "HSE06 levels in VASP, 4 runs (96 to 103 atoms): 220 to 487 s each on 16 vCPUs (AMD EPYC, Intel Xeon).", "r²SCAN optical spectrum in VASP, 4 runs (96 to 103 atoms): 785 to 1,109 s each on 16 vCPUs (AMD EPYC, Intel Xeon).", "r²SCAN+rVV10 elastic constants in VASP, with no result: 1,892 s on 16 vCPUs (AMD EPYC)."]}